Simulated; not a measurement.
{"formula": "BiRhTeO6", "space_group": "P-31c", "property": "relaxed structure and formation energy", "method": {"name": "r²SCAN", "program": "dft", "known_error": "On oxides and halides in our tests, it missed measured formation enthalpies by 0.07 eV per atom and volumes by 1% on average. Its competing phases and elements may have used any of our builds. Put on one zero, their energies agreed within 0.13 meV per atom in nine of ten, but about one magnetic run in fifty ended in another state."}, "notes": ["A learned potential took the relaxation's first steps, and DFT finished it. No distortion of lower symmetry was looked for, except any that an order of spins or orbitals brings, so the crystal may be unstable against one.", "The values with spin–orbit coupling rest on a further run, with no atom moved. All the others leave it out. In our tests on four compounds of Pb, formation energies lay 0.12 eV per atom below measured enthalpies on average without the coupling, and 0.03 below with it.", "The hull is built from a list of measured and predicted phases of these elements, in the same method. Most of those were relaxed by a learned potential and then loosely by DFT, which in a few left the potential's cell as it was.", "In our tests the cohesive energies of 22 transition metals missed by 0.4 eV per atom on average, and a compound carries its elements' errors in proportion.", "Without spin–orbit coupling, which lowers free atoms of Tl, Pb, Bi and Po, the cohesive energy is too high.", "Our list of phases has no other structure of this formula, so none was compared.", "In our tests on compounds of Rh, Ir, Pd, Pt or Au with oxygen or a halogen, the gap in r²SCAN was typically 30 to 50% narrower than HSE06's, which may itself be too wide.", "With spin–orbit coupling a gap in r²SCAN is usually too narrow, so it needn't be nearer the real one than the gap without."], "structure": {"cell": {"a": 5.24, "c": 9.946}, "sites": [["Bi", "2b", 0, 0, 0], ["Rh", "2c", "1/3", "2/3", 0.25], ["Te", "2d", "2/3", "1/3", 0.25], ["O", "12i", 0.012, 0.3706, 0.6414]], "relaxed_in": "r²SCAN", "before_relaxation": {"source": "a calculated one from the Alexandria database", "space_group": "P-31c", "cell": {"a": 5.309, "c": 10.006}, "sites": [["Bi", "2b", 0, 0, 0], ["Rh", "2c", "1/3", "2/3", 0.25], ["Te", "2d", "2/3", "1/3", 0.25], ["O", "12i", 0.0091, 0.3694, 0.6402]]}}, "values": {"formation_energy_eV_per_atom": -1.158, "energy_above_hull_meV_per_atom": 0, "cohesive_energy_eV_per_atom": 4.16, "band_gap_eV": 1.4, "gap_is_direct": false, "least_direct_gap_eV": 1.52, "density_g_per_cm3": 7.52, "volume_Å3_per_atom": 13.14, "magnetic_order": "none", "formation_energy_with_spin_orbit_eV_per_atom": -1.092, "band_gap_with_spin_orbit_eV": 1.22, "least_direct_gap_with_spin_orbit_eV": 1.31, "dimensions_of_bonding": 3, "is_polar": false, "nearest_neighbours_Å": {"Te–O": 1.95, "Rh–O": 2.03, "Bi–O": 2.37}, "neighbours": {"Bi": "6 O at 2.37 Å [BiO₆ octahedron]", "Rh": "6 O at 2.03 Å [RhO₆ octahedron, angles 79 to 94°]", "Te": "6 O at 1.95 Å [TeO₆ octahedron, angles 83 to 93°]", "O": "1 Te at 1.95 Å, 1 Rh at 2.03 Å (Te–O–Rh 99°) and 1 Bi at 2.37 Å"}, "shortest_distances_of_other_pairs_Å": {"Bi–Rh": 3.92}, "lowest_mixture_of_other_formulas": [{"formula": "BiTeO4", "space_group": "Cc", "share_of_atoms": 0.667, "formation_energy_eV_per_atom": -1.229, "structure_is_from": "the Materials Project"}, {"formula": "RhO2", "space_group": "P4_2/mnm", "share_of_atoms": 0.333, "formation_energy_eV_per_atom": -0.956, "structure_is_from": "the Materials Project"}], "energy_above_that_mixture_meV_per_atom": -20}, "notes_on_the_results": {"notes": ["Through its 6 O, Bi shares corners with 6 Rh and 6 Te. Through its 6 O, Rh shares edges with 3 Te, and corners with 6 Bi. Through its 6 O, Te shares edges with 3 Rh, and corners with 6 Bi.", "The formation energy is relative to rhombohedral Bi, fcc Rh, trigonal Te and O₂ molecules.", "The relaxed crystal is itself among the listed phases, one from Alexandria.", "No moments survive from a start with parallel spins.", "The band gap is indirect, from a point near k = (0.65, −0.33, 0.27) to M. The least direct gap lies at M. Here k is in the reciprocal axes of the conventional cell."]}, "run_times": {"relaxation_and_ground_state": ["The learned potential PET-MAD, first guess at the structure, which DFT may not use (18 atoms): 20 s on 4 vCPUs (AMD EPYC).", "r²SCAN single point, 3 runs (18 atoms): from 8 s (32 k-points) to 15 s (196 k-points) on 4 vCPUs (AMD EPYC), summing to 35 s.", "r²SCAN relaxation (18 atoms, 48 k-points, 5 steps): 14 s on 4 vCPUs (AMD EPYC).", "r²SCAN single point with band energies (18 atoms, 48 k-points, bands at 53 k-points): 10 s on 16 vCPUs (AMD EPYC).", "r²SCAN single point with band energies, 2 runs (18 atoms, 48 k-points): 11 s (bands at 18 k-points) and 11 s (bands at 21 k-points) on 4 vCPUs (AMD EPYC).", "r²SCAN+SOC single point with band energies, 2 runs (18 atoms, 32 k-points): 13 s (bands at 10 k-points) and 13 s (with a search for the band edges over many further k-points) on 16 vCPUs (AMD EPYC).", "Together these used 16 vCPU-minutes."]}}